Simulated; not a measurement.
{"material": "amorphous SiO₂/largely crystalline HfO₂ with an oxide layer of 50% Ce and 50% Ti", "family": "dipole layers between amorphous silica and largely crystalline hafnia", "design": {"dopant": "Ti", "codopant": "Ce", "share": 50}, "added_cations_1e14_per_cm2": {"Ce": 3.63, "Ti": 3.63}, "method": "Learned potentials made this structure. NEP89 quenched the two films, and PET-MAD relaxed them, and then, with every mass set to 25 u, melted the middle of the stack at 5000 K, held it at 3200 K for 4.5 ps, cooled it to 1400 K in 9 ps and then to 100 K, and relaxed it. r²SCAN at 500 eV (PAW, Γ point, dipole correction) then relaxed it for up to 12 steps, towards 0.12 eV/Å. Atoms tagged 0 stayed where the potentials put them, and those tagged 2 moved as one body. The undoped stacks' and crystalline oxides' values were calculated beforehand in the DFT code, with the same PAW files. A threshold shift is the vacuum step of a blank, which is the same stack with a layer of HfO₂, less this stack's.", "check_against_measurements": "This method missed its check: for six elements, differences between mean shifts were 0.32 V off, where 0.25 was allowed and predicting no change gives 0.44. That supports a large change's direction, and not its size. The other quantities are unchecked. No measured shift was compared for Ce. Measured with Ti alone, in other stacks: about +0.25 V for 1 nm of its oxide (Maeng et al., Applied Physics Letters 96, 082905, 2010).", "limits": "There is no silicon channel, gate metal or fixed charge, and the layer was put at the interface by hand. The potentials have no explicit long-range electrostatics. PET-MAD's energies favour large dipoles more than r²SCAN's do, so it probably exaggerates differences between layers. The slab's free faces can set its gap. The melt's height is fixed by an assumed volume for each oxide, which the added thickness mostly repeats.", "note": "This is one small glass. Its step scatters from glass to glass by 0.6 to 1.2 V, depending on the layer, so only the mean of many is a prediction. A state's shares are as the DFT code divides it among the atoms, and another division would give other shares.", "zero_of_the_shifts": "The blank only adds HfO₂ to HfO₂, which should shift nothing, yet its vacuum step lies 0.26 ± 0.05 V from that of the stack with no layer, for an unknown cause. So the zero of these shifts is unsure by about that much, and those from the blank were mostly more negative than the measured ones.", "threshold_shift_of_all_cells_V": {"mean": -0.348, "standard_error": 0.055, "cells": 124, "mean_from_the_stack_with_no_layer": -0.085}, "r2SCAN": {"vacuum_step_hafnia_less_silica_eV": -1.635, "slab_gap_eV": 1.538, "highest_filled_state_shares": {"Si": 0.02, "O": 0.94, "Hf": 0.0, "Ce": 0.02, "Ti": 0.01}, "lowest_empty_state_shares": {"Si": 0.0, "O": 0.04, "Hf": 0.0, "Ce": 0.96, "Ti": 0.0}, "threshold_shift_V": -0.386, "largest_force_left_eV_per_angstrom": 0.081, "dopants": {"Ce": {"effective_coordination_number": 5.19, "oxygen_bond_angstrom": 2.252, "share_of_its_oxygens_on_Si": 0.42, "share_of_its_oxygens_on_Hf": 0.53}, "Ti": {"effective_coordination_number": 3.96, "oxygen_bond_angstrom": 1.829, "share_of_its_oxygens_on_Si": 0.43, "share_of_its_oxygens_on_Hf": 0.36}}, "Si_O_Si_bridges": 41, "oxygens_on_one_Si": 14, "O_O_bonds": 0}, "structure_from_the_learned_potentials": {"cell_angstrom": [10.5, 10.5, 29.0], "elements": "Si O O Si O O Si O O O O O O O O O O O Si Si O Si O O O O Si Si O O Si O O Si Si O Si O Si Si O O O O Si Si O O O O O O O Si Si O O O Si Si Si O O Si O O O Si O O O Si O Hf Hf O Hf O O O Hf O O Hf O O O O O O Hf Hf Hf O O O O Hf O Hf Hf O O Hf Hf O O Hf O Hf Hf O Hf O Hf O Hf O O O O O Hf O O Hf O O O Hf O O O O O O O O O O O Hf O Hf Ce O O Ce Ti O O O O O O O Ce O Ti O O Ti O Ti O Ce O O", "tags": "110110010111001001101111011001000100010100000111100100100011011010001010111222122112212221121211222211121221122221121111221122121121211221221112111111111111111111111111", "positions_angstrom": [[5.12, 9.278, 10.915], [3.319, 6.709, 9.696], [6.627, 9.704, 5.32], [8.027, 2.921, 13.003], [3.716, 10.154, 14.348], [6.718, 4.893, 7.514], [4.509, 2.993, 8.227], [5.872, 2.988, 9.145], [7.6, 8.615, 7.612], [8.242, 1.783, 11.873], [9.252, 6.251, 11.539], [6.338, 8.625, 10.039], [5.556, 5.339, 5.176], [1.045, 4.351, 5.837], [4.108, 9.915, 9.823], [8.348, 3.036, 8.177], [1.243, 9.675, 5.451], [10.294, 4.201, 10.263], [2.334, 2.518, 12.201], [0.204, 8.68, 6.227], [4.314, 8.118, 11.684], [2.217, 0.053, 13.924], [9.7, 10.154, 11.697], [0.941, 8.124, 10.282], [4.457, 6.346, 7.296], [6.607, 3.624, 12.739], [3.592, 6.704, 11.31], [7.862, 9.688, 6.397], [9.864, 2.401, 6.14], [1.828, 2.68, 10.672], [4.021, 10.445, 8.336], [7.293, 3.114, 5.729], [2.915, 6.08, 5.203], [0.531, 2.874, 9.741], [3.371, 5.82, 8.359], [4.822, 3.277, 6.647], [7.117, 3.914, 8.757], [8.971, 8.419, 9.794], [1.555, 5.878, 6.093], [9.302, 5.434, 10.088], [3.652, 4.265, 8.776], [3.831, 10.454, 5.216], [1.917, 5.953, 7.674], [3.85, 1.557, 8.426], [6.113, 4.17, 6.175], [8.967, 0.791, 10.806], [7.782, 4.878, 9.878], [9.262, 8.724, 14.253], [5.55, 10.4, 12.002], [1.891, 1.73, 6.069], [5.171, 9.845, 7.355], [10.071, 1.589, 9.926], [8.015, 0.734, 6.885], [0.844, 2.901, 6.573], [9.182, 5.595, 13.094], [9.223, 9.119, 5.719], [2.683, 10.059, 7.501], [0.941, 3.118, 8.187], [10.374, 7.95, 9.093], [7.637, 9.122, 9.23], [2.395, 0.167, 6.014], [2.334, 6.512, 12.309], [9.219, 4.011, 12.872], [8.362, 2.306, 6.706], [7.892, 0.176, 9.708], [4.749, 7.971, 5.297], [0.517, 7.113, 5.836], [4.431, 6.442, 5.682], [4.646, 5.219, 18.066], [0.293, 8.938, 7.834], [2.468, 3.659, 16.311], [5.069, 9.499, 5.756], [2.381, 0.222, 20.035], [6.27, 2.142, 19.566], [9.164, 0.047, 18.556], [3.726, 9.02, 22.004], [4.844, 7.272, 22.293], [6.209, 0.269, 23.765], [4.707, 5.52, 11.46], [3.725, 5.526, 22.005], [4.841, 0.271, 22.29], [10.493, 6.26, 13.774], [7.782, 5.724, 18.465], [7.507, 9.014, 23.394], [3.726, 2.023, 22.003], [10.349, 7.287, 20.187], [8.977, 5.518, 22.005], [6.253, 2.015, 21.807], [8.651, 0.265, 23.816], [2.029, 1.503, 17.868], [9.217, 7.137, 18.416], [2.258, 9.019, 23.398], [0.625, 2.054, 16.51], [3.402, 3.773, 23.817], [1.634, 3.518, 13.267], [5.04, 3.733, 20.234], [8.651, 3.763, 23.814], [4.841, 3.774, 22.291], [8.656, 7.267, 23.822], [7.504, 2.014, 23.391], [3.647, 0.292, 18.483], [7.469, 2.398, 17.63], [10.095, 1.991, 18.484], [2.256, 2.021, 23.393], [7.486, 7.55, 15.104], [0.96, 3.771, 23.767], [8.978, 9.014, 22.004], [1.382, 8.868, 19.642], [9.881, 3.557, 16.529], [10.095, 7.266, 22.296], [10.091, 3.766, 22.291], [1.007, 9.01, 21.813], [7.506, 5.516, 23.394], [10.351, 0.108, 20.15], [6.258, 9.189, 19.672], [3.408, 7.273, 23.824], [1.228, 2.052, 19.729], [7.988, 8.714, 18.824], [5.389, 3.514, 15.982], [5.114, 9.374, 18.057], [6.254, 9.013, 21.81], [6.214, 7.267, 23.767], [1.297, 5.421, 19.737], [2.294, 3.738, 19.404], [6.21, 3.77, 23.765], [2.256, 5.522, 23.397], [2.393, 7.09, 19.444], [1.003, 2.015, 21.809], [7.512, 3.699, 19.806], [9.072, 3.853, 18.387], [6.254, 5.516, 21.809], [4.112, 5.022, 14.092], [1.004, 5.515, 21.811], [10.313, 3.79, 20.179], [7.487, 0.499, 19.596], [3.402, 0.272, 23.815], [8.976, 2.014, 22.001], [2.54, 9.209, 17.874], [0.964, 7.266, 23.772], [0.96, 0.271, 23.766], [5.015, 0.344, 20.155], [6.096, 5.34, 19.61], [5.473, 7.276, 20.023], [10.092, 0.265, 22.291], [2.062, 5.356, 14.339], [3.932, 2.783, 12.228], [7.849, 6.078, 13.87], [4.014, 7.419, 17.245], [5.466, 10.279, 13.855], [1.424, 9.13, 13.746], [6.402, 8.834, 14.097], [9.029, 7.511, 16.456], [1.386, 0.724, 15.146], [6.03, 0.86, 15.231], [10.474, 8.885, 18.153], [9.759, 0.364, 16.601], [0.068, 8.318, 12.206], [9.937, 6.368, 8.902], [4.031, 3.641, 17.209], [5.881, 7.238, 16.275], [8.031, 2.477, 14.563], [6.782, 2.346, 15.891], [2.102, 0.95, 12.6], [4.918, 4.234, 12.688], [4.704, 2.068, 18.119], [0.162, 8.983, 15.733], [2.432, 6.982, 15.918], [10.45, 5.493, 18.245]]}, "structure_after_r2SCAN": {"cell_angstrom": [10.5, 10.5, 29.0], "elements": "Si O O Si O O Si O O O O O O O O O O O Si Si O Si O O O O Si Si O O Si O O Si Si O Si O Si Si O O O O Si Si O O O O O O O Si Si O O O Si Si Si O O Si O O O Si O O O Si O Hf Hf O Hf O O O Hf O O Hf O O O O O O Hf Hf Hf O O O O Hf O Hf Hf O O Hf Hf O O Hf O Hf Hf O Hf O Hf O Hf O O O O O Hf O O Hf O O O Hf O O O O O O O O O O O Hf O Hf Ce O O Ce Ti O O O O O O O Ce O Ti O O Ti O Ti O Ce O O", "tags": "110110010111001001101111011001000100010100000111100100100011011010001010111222122112212221121211222211121221122221121111221122121121211221221112111111111111111111111111", "positions_angstrom": [[5.145, 9.212, 10.891], [3.364, 6.705, 9.688], [6.627, 9.704, 5.32], [8.076, 2.816, 12.866], [3.919, 9.67, 14.219], [6.718, 4.893, 7.514], [4.509, 2.993, 8.227], [5.871, 2.993, 9.144], [7.6, 8.615, 7.612], [8.155, 1.889, 11.554], [9.366, 6.101, 11.539], [6.342, 8.513, 10.026], [5.556, 5.339, 5.176], [1.045, 4.351, 5.837], [4.158, 9.917, 9.823], [8.348, 3.036, 8.177], [1.243, 9.675, 5.451], [10.326, 4.094, 10.261], [2.532, 2.288, 12.085], [0.204, 8.68, 6.227], [4.284, 8.094, 11.673], [2.491, -0.311, 13.664], [9.57, 10.239, 11.67], [0.922, 8.096, 10.296], [4.457, 6.346, 7.296], [6.758, 3.702, 12.695], [3.758, 6.602, 11.262], [7.862, 9.688, 6.397], [9.864, 2.401, 6.14], [1.822, 2.468, 10.64], [4.021, 10.445, 8.336], [7.293, 3.114, 5.729], [2.915, 6.08, 5.203], [0.55, 2.767, 9.711], [3.371, 5.82, 8.359], [4.822, 3.277, 6.647], [7.117, 3.914, 8.757], [8.977, 8.368, 9.797], [1.555, 5.878, 6.093], [9.362, 5.347, 10.057], [3.652, 4.265, 8.776], [3.831, 10.454, 5.216], [1.917, 5.953, 7.674], [3.85, 1.557, 8.426], [6.113, 4.17, 6.175], [8.909, 0.797, 10.644], [7.822, 4.866, 9.864], [9.415, 8.482, 14.143], [5.696, 10.268, 11.997], [1.891, 1.73, 6.069], [5.171, 9.845, 7.355], [10.074, 1.482, 9.757], [8.015, 0.734, 6.885], [0.844, 2.901, 6.573], [9.401, 5.37, 13.055], [9.223, 9.119, 5.719], [2.683, 10.059, 7.501], [0.941, 3.118, 8.187], [10.394, 7.912, 9.078], [7.622, 9.047, 9.213], [2.395, 0.167, 6.014], [2.587, 6.09, 12.236], [9.392, 3.775, 12.898], [8.362, 2.306, 6.706], [7.838, 0.114, 9.607], [4.749, 7.971, 5.297], [0.517, 7.113, 5.836], [4.431, 6.442, 5.682], [4.938, 4.716, 17.813], [0.293, 8.938, 7.834], [2.621, 3.242, 16.189], [5.069, 9.499, 5.756], [2.781, -0.284, 19.805], [6.667, 1.646, 19.324], [9.578, -0.485, 18.298], [4.144, 8.496, 21.745], [5.261, 6.747, 22.033], [6.626, -0.256, 23.506], [5.029, 5.583, 11.344], [4.142, 5.001, 21.745], [5.259, -0.254, 22.031], [10.706, 6.028, 13.727], [8.147, 5.222, 18.21], [7.925, 8.49, 23.134], [4.144, 1.498, 21.743], [10.761, 6.75, 19.93], [9.394, 4.993, 21.745], [6.67, 1.49, 21.547], [9.069, -0.26, 23.556], [2.463, 1.03, 17.619], [9.6, 6.613, 18.158], [2.676, 8.494, 23.138], [1.067, 1.718, 16.241], [3.82, 3.248, 23.557], [1.8, 3.088, 13.288], [5.422, 3.229, 19.97], [9.069, 3.239, 23.555], [5.258, 3.249, 22.031], [9.074, 6.742, 23.562], [7.921, 1.49, 23.132], [4.046, -0.204, 18.268], [7.746, 2.04, 17.386], [10.497, 1.503, 18.189], [2.673, 1.497, 23.133], [7.758, 7.299, 15.008], [1.377, 3.247, 23.507], [9.395, 8.49, 21.744], [1.776, 8.357, 19.405], [10.143, 3.058, 16.236], [10.513, 6.742, 22.037], [10.509, 3.242, 22.032], [1.424, 8.485, 21.554], [7.924, 4.991, 23.134], [10.766, -0.375, 19.888], [6.652, 8.67, 19.416], [3.825, 6.749, 23.564], [1.602, 1.538, 19.462], [8.39, 8.189, 18.606], [5.409, 2.912, 15.772], [5.451, 8.83, 17.847], [6.672, 8.488, 21.55], [6.632, 6.742, 23.507], [1.663, 4.906, 19.472], [2.699, 3.242, 19.076], [6.627, 3.245, 23.505], [2.673, 4.997, 23.137], [2.781, 6.571, 19.146], [1.42, 1.49, 21.549], [7.907, 3.203, 19.593], [9.412, 3.345, 18.107], [6.671, 4.992, 21.549], [4.32, 4.843, 14.049], [1.422, 4.991, 21.551], [10.738, 3.268, 19.919], [7.866, -0.003, 19.244], [3.819, -0.252, 23.556], [9.393, 1.489, 21.741], [2.896, 8.732, 17.64], [1.382, 6.741, 23.512], [1.378, -0.254, 23.507], [5.428, -0.178, 19.914], [6.464, 4.834, 19.342], [5.861, 6.756, 19.773], [10.509, -0.259, 22.032], [2.216, 5.058, 14.173], [4.057, 2.819, 11.949], [8.07, 5.816, 13.846], [4.278, 6.942, 17.04], [5.687, 9.841, 13.793], [1.558, 8.863, 13.425], [6.57, 8.342, 13.808], [9.417, 7.072, 16.234], [1.714, 0.375, 14.903], [6.299, 0.207, 15.314], [10.871, 8.354, 17.935], [10.155, -0.214, 16.376], [-0.177, 8.348, 12.11], [9.971, 6.325, 8.891], [4.188, 3.114, 17.139], [6.188, 6.856, 16.169], [7.967, 2.065, 14.292], [6.885, 1.855, 15.744], [2.568, 0.673, 12.399], [5.062, 4.223, 12.531], [5.084, 1.553, 17.933], [0.619, 8.489, 15.561], [2.512, 6.737, 15.738], [10.822, 4.969, 17.977]]}, "run_times": ["melt and quench of 2 cells with the learned potential PET-MAD, 64 runs (168 atoms): 2,435 to 5,540 s each on 4 vCPUs (AMD EPYC, Intel Xeon).", "r²SCAN relaxation, 128 runs (168 atoms): 388 to 6,854 s each on 16 vCPUs (AMD EPYC, Intel Xeon).", "HSE06 single point, 3 runs (168 atoms): 588 to 840 s each on 16 vCPUs (AMD EPYC)."]}